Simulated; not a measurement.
{"formula": "Li4PdHfO6", "space_group": "C2", "property": "relaxed structure and formation energy", "method": {"name": "r²SCAN", "program": "dft", "known_error": "On oxides and halides in our tests, it missed measured formation enthalpies by 0.07 eV per atom and volumes by 1% on average. Its competing phases and elements may have used any of our builds. Put on one zero, their energies agreed within 0.13 meV per atom in nine of ten, but about one magnetic run in fifty ended in another state."}, "notes": ["A learned potential took the relaxation's first steps, and DFT finished it. No distortion of lower symmetry was looked for, except any that an order of spins or orbitals brings, so the crystal may be unstable against one.", "The values with spin–orbit coupling rest on a further run, with no atom moved. All the others leave it out.", "The hull is built from a list of measured and predicted phases of these elements, in the same method. Most of those were relaxed by a learned potential and then loosely by DFT, which in a few left the potential's cell as it was.", "In our tests the cohesive energies of 22 transition metals missed by 0.4 eV per atom on average, and a compound carries its elements' errors in proportion.", "A label such as Li1 counts that element's sites, in the structure's order.", "The formation energy is relative to bcc Li, fcc Pd (ferromagnetic in r²SCAN, unlike the real metal; the moments lower that metal by about 10 meV per Pd atom), hcp Hf and O₂ molecules.", "Our list of phases has no other structure of this formula, so none was compared.", "In our tests on compounds of Rh, Ir, Pd, Pt or Au with oxygen or a halogen, the gap in r²SCAN was typically 30 to 50% narrower than HSE06's, which may itself be too wide."], "values": {"formation_energy_eV_per_atom": -2.202, "energy_above_hull_meV_per_atom": 23, "cohesive_energy_eV_per_atom": 5.02, "band_gap_eV": 2.21, "gap_is_direct": false, "least_direct_gap_eV": 2.31, "density_g_per_cm3": 5.95, "volume_Å3_per_atom": 9.51, "magnetic_order": "none", "formation_energy_with_spin_orbit_eV_per_atom": -2.203, "band_gap_with_spin_orbit_eV": 2.2, "least_direct_gap_with_spin_orbit_eV": 2.3, "dimensions_of_bonding": 3, "is_polar": true, "nearest_neighbours_Å": {"Pd–O": 2.01, "Li–O": 2.02, "Hf–O": 2.08}, "neighbours": {"Li1": "6 O (2 at 2.02, 2 at 2.07 and 2 at 2.42 Å) [LiO₆ octahedron, uneven bonds, angles 81 to 99°]", "Li2, Li3 and Li4": "6 O at 2.07 to 2.23 Å [LiO₆ octahedron, angles 84 to 101°]", "Pd": "6 O (2 at 2.01, 2 at 2.02 and 2 at 2.04 Å) [PdO₆ octahedron]", "Hf": "6 O (4 at 2.08 and 2 at 2.09 Å) [HfO₆ octahedron, angles 84 to 92°]", "O1 and O2": "1 Pd at 2.02 to 2.04 Å, 4 Li at 2.02 to 2.23 Å and 1 Hf at 2.08 to 2.09 Å", "O3": "1 Pd at 2.01 Å, 1 Hf at 2.08 Å and 4 Li at 2.12 to 2.42 Å"}, "shortest_distances_of_other_pairs_Å": {"Li–Li": 2.75, "Li–Pd": 2.87, "Li–Hf": 2.98, "Pd–Hf": 3.0}, "lowest_mixture_of_other_formulas": [{"formula": "Li2HfO3", "space_group": "C2/c", "share_of_atoms": 0.5, "formation_energy_eV_per_atom": -3.007, "structure_is_from": "the Materials Project"}, {"formula": "Li2PdO3", "space_group": "C2/m", "share_of_atoms": 0.5, "formation_energy_eV_per_atom": -1.443, "structure_is_from": "the Materials Project"}], "energy_above_that_mixture_meV_per_atom": 23}, "structure": {"cell": {"a": 5.171, "b": 9.021, "c": 5.161, "beta": 108.59}, "sites": [["Li", "2a", 0, 0, 0], ["Li", "2a", 0, 0.305, 0], ["Li", "2a", 0, 0.622, 0], ["Li", "2b", 0, 0.4727, 0.5], ["Pd", "2b", 0, 0.1396, 0.5], ["Hf", "2b", 0, 0.8075, 0.5], ["O", "4c", 0.23, 0.977, 0.7398], ["O", "4c", 0.2455, 0.1448, 0.264], ["O", "4c", 0.2402, 0.2963, 0.7358]], "relaxed_in": "r²SCAN", "before_relaxation": {"source": "a calculated one from the Open Quantum Materials Database", "space_group": "C2", "cell": {"a": 5.166, "b": 8.958, "c": 5.182, "beta": 109.13}, "sites": [["Li", "2a", 0, 0, 0], ["Li", "2a", 0, 0.3142, 0], ["Li", "2a", 0, 0.6317, 0], ["Li", "2b", 0, 0.4801, 0.5], ["Pd", "2b", 0, 0.1474, 0.5], ["Hf", "2b", 0, 0.8145, 0.5], ["O", "4c", 0.2363, 0.9831, 0.7426], ["O", "4c", 0.2455, 0.1512, 0.2618], ["O", "4c", 0.2462, 0.3063, 0.7407]]}}, "notes_on_the_results": {"notes": ["Through their 6 O, Li1 to Li3 each share edges with 8 Li, 2 Pd and 2 Hf, and corners with 2 Li (Li–O–Li 173 to 177°), 2 Pd and 2 Hf. Through its 6 O, Li4 shares edges with 6 Li, 3 Pd and 3 Hf, and corners with 6 Li (Li–O–Li 173 to 177°). Through its 6 O, Pd shares edges with 9 Li and 3 Hf, and corners with 6 Li. Through its 6 O, Hf shares edges with 9 Li and 3 Pd, and corners with 6 Li.", "No moments survive from a start with parallel spins.", "The band gap is indirect, from a point near k = (0.49, 0, −0.53) to a point near k = (0.18, 1, 0.36). The least direct gap lies at the zone-boundary point k = (0, 1, 0.5). Here k is in the reciprocal axes of the conventional cell."]}, "run_times": {"relaxation_and_ground_state": ["The learned potential PET-MAD, first guess at the structure, which DFT may not use (12 atoms): 7 s on 4 vCPUs (AMD EPYC).", "r²SCAN single point, 3 runs (12 atoms): from 10 s (60 k-points) to 36 s (7×7×7 k-mesh) on 4 vCPUs (Intel Xeon), summing to 70 s.", "r²SCAN relaxation (12 atoms, 100 k-points, 5 steps): 27 s on 4 vCPUs (Intel Xeon).", "r²SCAN single point with band energies (12 atoms, 100 k-points, bands at 152 k-points): 12 s on 16 vCPUs (Intel Xeon).", "r²SCAN single point with band energies (12 atoms, 100 k-points, bands at 21 k-points): 17 s on 4 vCPUs (Intel Xeon).", "r²SCAN+SOC single point with band energies (12 atoms, 60 k-points, bands at 11 k-points): 15 s on 16 vCPUs (Intel Xeon).", "Together these used 15 vCPU-minutes."]}}